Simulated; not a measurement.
{"formula": "Mg4TaPd5", "space_group": "P4/mmm", "property": "plasma frequency and Fermi velocity", "method": {"name": "r²SCAN", "program": "The DFT code and BoltzTraP2 26.3.1", "known_error": "In our tests on 28 metals, its plasma frequencies missed the measured ones by 13% in the median and were mostly too high, most of all in the magnets Fe and FeSn, at 1.7 and 2.6 times the measured."}, "notes": ["BoltzTraP2 interpolated the bands from 2112 irreducible k-points. The sums over the Fermi surface are at 300 K, without spin–orbit coupling. The plasma frequency is Drude's, unscreened. All electrons are taken to have one mean free path λ, which isn't calculated. Correlations that make electrons heavier are left out."], "values": {"plasma_frequency_eV": 5.21, "rms_fermi_velocity_1e5_m_per_s": 6.72, "resistivity_times_mean_free_path_1e-16_ohm_m2": 13.2, "lowest_plasma_frequency_eV": 5.03, "highest_plasma_frequency_eV": 5.54, "resistivity_times_mean_free_path_along_best_axis_1e-16_ohm_m2": 13.0, "resistivity_times_mean_free_path_along_worst_axis_1e-16_ohm_m2": 13.3}, "structure": {"cell": {"a": 2.969, "c": 17.837}, "sites": [["Mg", "2g", 0, 0, 0.2061], ["Mg", "2g", 0, 0, 0.4022], ["Ta", "1a", 0, 0, 0], ["Pd", "1d", 0.5, 0.5, 0.5], ["Pd", "2h", 0.5, 0.5, 0.1045], ["Pd", "2h", 0.5, 0.5, 0.3041]], "relaxed_in": "r²SCAN", "starting_structure": "a calculated one from the Alexandria database"}, "ground_state": {"method": "r²SCAN", "program": "dft", "energy_above_hull_meV_per_atom": 40, "magnetic_order": "none"}, "notes_on_the_results": {"notes": ["The plasma frequency is 5.03 eV in the ab plane and 5.54 along c, with a root mean square of 5.21. On their own k-mesh, these sums have 0.36 states per eV and atom at the Fermi level.", "The resistivity times λ is 13.3 × 10⁻¹⁶ Ω m² in the ab plane and 13.0 along c, with a harmonic mean of 13.2."]}, "run_times": {"this_property": ["r²SCAN single point with band energies (10 atoms, 507 k-points, bands at 63 k-points): 20 s on 4 vCPUs (AMD EPYC).", "r²SCAN single point with band energies, 9 runs (10 atoms, 507 k-points): from 10 s (bands at 155 k-points) to 24 s (bands at 1,056 k-points) on 16 vCPUs (AMD EPYC), summing to 2.8 min.", "BoltzTraP2, band interpolation and Boltzmann transport, 5 runs (10 atoms, 10 bands): from 10 s (63 irreducible k-points) to 62 s (2,112 irreducible k-points) on 4 vCPUs (AMD EPYC), summing to 2.0 min.", "Together these used 55 vCPU-minutes."]}}